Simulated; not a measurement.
{"formula": "LaCo2As2", "space_group": "I4/mmm", "property": "phonon-limited electrical resistivity", "method": {"name": "Harmonic phonons and their coupling to each spin's electrons by linear response in PBEsol, without spin–orbit coupling, and then the Boltzmann equation with the spins held in the ground state's order, whose result our own script scales to the converged plasma energies", "program": "dft", "known_error": "It leaves out magnons and disorder of the spins, and in our tests it gave 0.24 to 0.79 times the measured resistivities of seven magnets that are ordered at 300 K, and Fe's current a polarisation of 21%, against 77% measured in a film (arXiv:2412.20531)."}, "notes": ["The mesh of phonons stands for a supercell 11 Å wide.", "The resistivity that is given without an axis is the inverse of the conductivity's mean over directions, any mean free path is a mean too, and each plasma energy a root mean square.", "Magnons and disorder of the spins are left out. They add to the resistivity and mix the two spins' currents, the more so the nearer the ordering temperature is, which isn't calculated here.", "A magnet's phonons are interpolated plainly, with no correction from the mesh for the Fermi surface, which can put λ a fifth or more off.", "These numbers are for spins that are held in order, which can itself make directions differ. If the real crystal orders only below 300 K, or not at all, then at 300 K its current isn't polarised, and any disordered moments may scatter more than the phonons do.", "It's in PBEsol since we don't run r²SCAN's linear response on magnets.", "The remaining notes are on the crystal's structure and ground state.", "r²SCAN puts the magnetic metals Cr, Fe and Co too low in energy beside many of their compounds, so one that has been made can seem unstable, most of all where that element is among its competing phases.", "r²SCAN can give a metal moments that are too large, or that the real one lacks, and can choose the wrong order."], "caution": "Some of these results are doubtful; see the notes after them.", "values": {"resistivity_300K_microohm_cm": 30, "resistivity_by_axis_300K_microohm_cm": {"a": 43, "c": 18}, "current_weighted_mean_free_path_300K_nm": 5.7, "currents_spin_polarisation_towards_the_majority_percent": 41, "largest_size_of_that_polarisation_along_any_direction_percent": 60, "carriers_by_spin": {"majority": {"plasma_energy_eV": 3.1, "states_at_fermi_level_per_eV_per_atom": 0.27, "electron_phonon_coupling_lambda": 0.45, "transport_electron_phonon_coupling": 0.42}, "minority": {"plasma_energy_eV": 2.2, "states_at_fermi_level_per_eV_per_atom": 0.27, "electron_phonon_coupling_lambda": 0.81, "transport_electron_phonon_coupling": 0.48}}}, "structure": {"cell": {"a": 4.075, "c": 10.39}, "sites": [["La", "2a", 0, 0, 0], ["Co", "4d", 0, 0.5, 0.25], ["As", "4e", 0, 0, 0.359]], "relaxed_in": "r²SCAN", "starting_structure": "a calculated one from the Materials Project"}, "measured": ["The measured Curie temperature is 205 K, with 1.98 Co atoms per formula unit, from the magnetic susceptibility's derivative, on a polycrystal (Shen et al., arXiv:1411.2788, 2014)."], "ground_state": {"method": "r²SCAN", "program": "dft", "energy_above_hull_meV_per_atom": 59, "magnetic_order": "ferromagnetic"}, "notes_on_the_results": {"notes": ["The values aren't for the structure given, but for the one to which it relaxes again in PBEsol, where its volume is 3.7% smaller. The moments within its atoms' spheres are 25% below the ground state's, and its net moment is 1.63 μB per formula unit, against the ground state's 2.03.", "The current is shared between the spins by Ziman's formula, as if only phonons scattered, and no collision flipped a spin. Its polarisation is then +41% in the mean over directions, and runs from +25% to +60% with the direction.", "Any mean free path isn't scaled to the converged plasma energies, and its convergence wasn't checked. With an eighth of the points on the mesh for the Fermi surface, the resistivity differs by under 1%. For a spin that carries much of the current, the density of states on the mesh for the Fermi surface is 8% above the converged one, so λ is probably about as much too high. The phonons' own mesh wasn't refined. At q = (0.5, 0, 0.5) in the reciprocal axes of the cell that is given, where a distortion would double the primitive cell, the phonons are merely interpolated, so an instability there could be missed.", "The remaining notes are on the crystal's structure and ground state.", "Learned potentials relaxed some other structures of this formula and put them higher, and DFT didn't calculate them, so one may still be lower."]}, "run_times": {"this_property": ["PBEsol single point, 2 runs (5 atoms, spin-polarised): 5 s (128 k-points) and 13 s (1,125 k-points) on 4 vCPUs (AMD EPYC).", "PBEsol relaxation (5 atoms, 512 k-points, spin-polarised, 7 steps): 22 s on 4 vCPUs (AMD EPYC).", "PBEsol DFPT electron–phonon coupling with its ground state and Boltzmann resistivity (5 atoms, 432 k-points, 16-point q-mesh, 8,192-point fine k- and q-mesh, spin-polarised): 9.9 min on 60 vCPUs (Intel Xeon).", "Together these used 9.9 vCPU-hours."]}}